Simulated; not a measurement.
{"formula": "Ag2Mo2O7", "space_group": "P-1", "property": "Bader charges", "method": {"name": "r²SCAN, with Bader's analysis of the density", "program": "our DFT code", "known_error": "In our tests on over 100 crystals, our DFT code's and VASP's mean charges of an element differed by 0.01 e in the median, and by about 0.3 e at most, in perchlorates, where our DFT code's match a calculation with all the electrons."}, "notes": ["Sites are numbered by element in the order of the structure's list, and are given only where an element's atoms differ by 0.05 e or more.", "A Bader charge is not an oxidation state: in a salt it's usually smaller, and in an alloy it also counts how the atoms share the space.", "Our own script averages the atoms' charges, and gives any maximum of the density on a bond between two like atoms of a non-metal or metalloid to those atoms.", "The remaining notes are on the crystal's structure and ground state.", "r²SCAN puts Cu's and Ag's filled d levels too high, so such a compound's gap is typically 0.8 to 1.5 eV too narrow, and can close."], "values": {"mean_charges_e": {"Ag": 0.8, "Mo": 2.76, "O": -1.02}, "charges_of_unlike_sites_e": {"O1": -1.17, "O2": -0.95, "O3": -0.89, "O4": -0.96, "O5": -1.08, "O6": -0.94, "O7": -1.14}, "mean_basin_volumes_Å3": {"Ag": 18.4, "Mo": 9.2, "O": 13.0}}, "structure": {"cell": {"a": 6.07, "b": 7.523, "c": 7.672, "alpha": 111.51, "beta": 92.5, "gamma": 113.14}, "sites": [["Ag", "2i", 0.2061, 0.2135, 0.2255], ["Ag", "2i", 0.2266, 0.7286, 0.5428], ["Mo", "2i", 0.2408, 0.7295, 0.0433], ["Mo", "2i", 0.3293, 0.3247, 0.7472], ["O", "2i", 0.075, 0.3789, 0.8928], ["O", "2i", 0.1388, 0.7502, 0.8383], ["O", "2i", 0.1669, 0.0537, 0.6667], ["O", "2i", 0.2501, 0.3902, 0.5647], ["O", "2i", 0.3571, 0.6409, 0.2682], ["O", "2i", 0.374, 0.9904, 0.2174], ["O", "2i", 0.4955, 0.3347, 0.0329]], "relaxed_in": "r²SCAN", "starting_structure": "a measured one from the Crystallography Open Database"}, "ground_state": {"method": "r²SCAN", "program": "our DFT code", "energy_above_hull_meV_per_atom": 0, "magnetic_order": "none"}, "run_times": {"this_property": ["Our DFT code, r²SCAN single point with Bader charges (22 atoms, 150 k-points): 26 s on 16 vCPUs (Intel Xeon)."]}}